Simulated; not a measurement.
{"formula": "Bi2MgFeO6", "space_group": "R3", "property": "band gap", "method": {"name": "HSE06, without phonons or spin–orbit coupling, but for the values that name the coupling", "program": "dft", "known_error": "In our tests on 44 magnetic insulators of 3d metals, HSE06 missed the measured gap, mostly an edge of absorption, by 0.7 eV on average, and was usually too wide."}, "notes": ["Whether the gap is direct is judged in the zone of the magnetic cell, which is 4 times as large as the crystal's primitive cell and folds its bands.", "HSE06 can hold up moments and open a false gap in a compound that is really a metal, as many with one d electron or a mixed valence are.", "That is with the moments along c, and is only an estimate, since a magnet's band edges may be other states in the two methods.", "The remaining notes are on the crystal's structure and ground state.", "r²SCAN+U can choose the wrong magnetic order, or give one to a crystal that really has none."], "caution": "The crystal's structure or ground state is in some doubt; see the notes after the results.", "values": {"band_gap_eV": 1.05, "gap_type": "indirect", "least_direct_gap_eV": 1.2, "band_gap_with_spin_orbit_eV": 1.04, "sizes_of_the_largest_moments_within_atomic_spheres_μB": {"Fe": 3.97, "O": 0.26, "Bi": 0.1}}, "structure": {"cell": {"a": 5.549, "c": 14.145}, "sites": [["Bi", "3a", 0, 0, 0], ["Bi", "3a", 0, 0, 0.4945], ["Mg", "3a", 0, 0, 0.2155], ["Fe", "3a", 0, 0, 0.7161], ["O", "9b", 0.0727, 0.3605, 0.282], ["O", "9b", 0.0937, 0.7436, 0.7798]], "relaxed_in": "r²SCAN+U (U = 2.5 eV on Fe)", "starting_structure": "a calculated one, made by putting other elements into a structure from the Materials Project or the Crystallography Open Database and relaxing it with the learned potential PET-OMat"}, "ground_state": {"method": "r²SCAN+U", "program": "dft", "energy_above_hull_meV_per_atom": 78, "band_gap_eV": 0.35, "band_gap_with_spin_orbit_eV": 0.35, "magnetic_order": "antiferromagnetic", "kind_of_order_is_decided_in_this_method": false}, "notes_on_the_results": {"notes": ["The gap with spin–orbit coupling is HSE06's, less the 0.01 eV that the coupling takes from the gap in r²SCAN+U on this structure.", "The coupling changes the ground state's gap by at most a third, and on average narrows its direct gaps by under a third of the least one, so the bands are taken not to be inverted by it.", "The remaining notes are on the crystal's structure and ground state.", "The magnetic order is undecided, since the states that were compared may fill their orbitals differently.", "In its magnetic order, a distortion shifts atoms by up to 0.02 Å, which is averaged out in the structure that is given.", "The ground state's band edges weren't searched for again with spin–orbit coupling, so its gap with that may be too wide."]}, "run_times": {"this_property": ["HSE06 single point with band energies (40 atoms, 16 k-points, bands at 8 k-points, spin-polarised): 3.5 min on 32 vCPUs (AMD EPYC)."]}}